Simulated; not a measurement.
{"material": "amorphous SiO₂/largely crystalline HfO₂ with an oxide layer of Ag, at 10.9×10¹⁴ cations/cm²", "family": "thinner and thicker dipole layers between amorphous silica and largely crystalline hafnia", "design": {"dopant": "Ag", "codopant": null, "share": 50, "cations": 12}, "added_cations_1e14_per_cm2": {"Ag": 10.88}, "method": "Learned potentials made this structure. NEP89 quenched the two films, and PET-MAD relaxed them, and then, with every mass set to 25 u, melted the middle of the stack at 5000 K, held it at 3200 K for 4.5 ps, cooled it to 1400 K in 9 ps and then to 100 K, and relaxed it. r²SCAN at 500 eV (PAW, Γ point, dipole correction) then relaxed it for up to 12 steps, towards 0.12 eV/Å. Atoms tagged 0 stayed where the potentials put them, and those tagged 2 moved as one body. The undoped stacks' and crystalline oxides' values were calculated beforehand in the DFT code, with the same PAW files. A threshold shift is the vacuum step of a blank, which is the same stack with a layer of HfO₂, less this stack's. The blank's layer has as many cations as this one. What HSE06 adds to the blank is taken from a blank with eight. No cell was tested for whether bonds still join the silica to the hafnia.", "check_against_measurements": "At this dose the method failed its check. With La, Al and Y, mean shifts from the blank were 0.37 V off, where predicting no shift gives 0.29, though the three came out in the measured order. From the stack with no layer, which wasn't the check's zero, they were 0.20 V off. The measured values were interpolated or scaled from other doses, and the other elements and quantities are unchecked at this one. No measured shift was compared for Ag.", "limits": "There is no silicon channel, gate metal or fixed charge, and the layer was put at the interface by hand. The potentials have no explicit long-range electrostatics. PET-MAD's energies favour large dipoles more than r²SCAN's do, so it probably exaggerates differences between layers. The slab's free faces can set its gap. The melt's height is fixed by an assumed volume for each oxide, which the added thickness mostly repeats.", "note": "This is one small glass. Its step scatters from glass to glass by 0.6 to 1.2 V, depending on the layer, so only the mean of many is a prediction. A state's shares are as the DFT code divides it among the atoms, and another division would give other shares.", "zero_of_the_shifts": "The blank only adds HfO₂ to HfO₂, which should shift nothing, yet its vacuum step lies 0.41 ± 0.05 V from that of the stack with no layer, for an unknown cause. So the zero of these shifts is unsure by about that much, and those from the blank were mostly more negative than the measured ones.", "threshold_shift_of_all_cells_V": {"mean": -1.134, "standard_error": 0.082, "cells": 111, "mean_from_the_stack_with_no_layer": -0.73}, "r2SCAN": {"vacuum_step_hafnia_less_silica_eV": 0.287, "slab_gap_eV": 1.397, "highest_filled_state_shares": {"O": 0.96, "Si": 0.0, "Hf": 0.04, "Ag": 0.01}, "lowest_empty_state_shares": {"O": 0.36, "Si": 0.01, "Hf": 0.03, "Ag": 0.6}, "threshold_shift_V": -1.757, "largest_force_left_eV_per_angstrom": 0.307, "dopants": {"Ag": {"effective_coordination_number": 3.18, "oxygen_bond_angstrom": 2.322, "share_of_its_oxygens_on_Si": 0.57, "share_of_its_oxygens_on_Hf": 0.61}}, "Si_O_Si_bridges": 42, "oxygens_on_one_Si": 12, "O_O_bonds": 0}, "structure_from_the_learned_potentials": {"cell_angstrom": [10.5, 10.5, 29.0], "elements": "O O O O O Si Si O Si Si Si O Si Si O O O Si O Si Si O O Si Si Si O O O O O Si O O O O O O O O Si O O O Si O O O O O O O O Si O O O Si Si O Si Si Si O Si O Si O O O O O Hf O O O Hf O Hf O O O O O O O Hf O O O Hf Hf O O O O Hf O O O O O O Hf Hf O Hf O Hf O O Hf O O Hf Hf O O Hf O Hf O Hf O Hf O Hf O O Hf O Hf O O Hf O O O O O O O Hf Hf Ag Ag O O Ag Ag O Ag Ag Ag O Ag O Ag O Ag Ag Ag", "tags": "101011000000111100101101001100010011001110100001010111001011010010110110211222221212112212212221212111111112222111222112211211122212121221211211111111111111111111", "positions_angstrom": [[9.171, 7.798, 10.194], [6.463, 9.793, 5.12], [6.009, 5.428, 12.9], [7.145, 3.904, 5.501], [8.689, 5.638, 12.574], [9.349, 0.805, 8.881], [5.062, 9.721, 5.958], [4.737, 3.018, 6.044], [2.286, 0.317, 6.038], [1.471, 7.931, 7.307], [6.609, 5.971, 8.393], [3.157, 4.156, 7.774], [2.029, 5.155, 11.755], [9.399, 4.41, 11.819], [1.095, 8.088, 8.915], [2.914, 4.133, 12.59], [5.326, 6.929, 8.019], [5.747, 4.28, 6.236], [2.155, 6.659, 12.36], [3.699, 2.698, 7.234], [0.077, 8.64, 10.057], [4.734, 1.925, 11.124], [3.79, 0.089, 5.402], [8.903, 2.07, 13.904], [8.681, 3.822, 6.069], [6.807, 9.943, 8.387], [10.06, 10.143, 9.736], [3.383, 9.078, 12.608], [4.597, 8.189, 5.848], [6.177, 4.528, 7.787], [0.676, 4.201, 8.413], [3.727, 1.683, 9.884], [8.748, 3.639, 7.689], [8.982, 10.395, 5.181], [0.488, 4.64, 11.938], [6.92, 6.288, 9.941], [1.889, 9.407, 6.749], [8.011, 6.479, 7.673], [9.829, 2.166, 9.588], [7.701, 0.719, 8.881], [2.164, 4.135, 9.064], [4.516, 2.015, 8.453], [10.384, 1.422, 14.075], [9.978, 0.842, 7.397], [9.97, 1.032, 5.781], [5.452, 10.163, 7.497], [8.366, 7.775, 5.358], [2.434, 2.75, 9.858], [2.732, 6.909, 7.054], [0.861, 8.742, 11.494], [0.962, 0.732, 5.174], [1.664, 8.456, 14.201], [3.039, 0.242, 10.021], [1.978, 8.261, 12.612], [9.45, 2.54, 5.422], [2.49, 1.681, 6.911], [7.547, 6.721, 14.614], [7.912, 9.303, 5.699], [7.569, 7.699, 10.484], [6.724, 8.939, 9.713], [9.066, 6.73, 6.413], [7.284, 6.355, 13.041], [4.341, 6.862, 6.709], [4.889, 5.607, 5.804], [6.591, 0.596, 14.871], [9.337, 5.275, 5.731], [9.732, 3.663, 8.967], [4.524, 7.256, 14.82], [0.046, 7.358, 6.743], [2.353, 5.317, 10.152], [9.097, 4.478, 10.215], [7.828, 9.237, 7.333], [9.524, 9.528, 22.34], [9.61, 2.545, 20.244], [6.649, 8.426, 17.134], [0.137, 0.778, 22.06], [6.856, 7.777, 23.431], [5.704, 2.527, 23.87], [4.265, 2.526, 22.351], [2.896, 9.519, 23.813], [4.136, 9.704, 20.072], [0.452, 6.028, 23.876], [9.772, 3.621, 17.506], [5.705, 6.031, 23.87], [5.985, 2.384, 17.728], [3.674, 3.602, 17.941], [6.856, 4.278, 23.436], [2.895, 6.022, 23.824], [9.4, 8.231, 18.055], [0.138, 4.276, 22.064], [9.521, 2.528, 22.343], [7.967, 9.695, 17.84], [2.859, 0.776, 21.865], [5.384, 4.276, 22.054], [2.896, 2.518, 23.829], [5.698, 5.474, 17.115], [9.523, 6.028, 22.339], [3.224, 0.59, 15.255], [0.452, 2.525, 23.88], [8.474, 2.947, 15.24], [1.801, 7.815, 19.041], [9.183, 0.995, 18.058], [1.757, 2.126, 19.739], [3.69, 9.155, 14.791], [4.16, 2.095, 16.438], [4.263, 5.361, 19.848], [6.08, 7.013, 15.958], [5.386, 7.774, 22.045], [4.267, 6.024, 22.35], [2.862, 7.764, 21.864], [8.143, 2.531, 23.808], [2.891, 9.435, 18.426], [3.013, 3.386, 15.426], [7.608, 4.014, 18.733], [1.604, 7.773, 23.45], [1.603, 4.273, 23.456], [8.112, 4.278, 21.851], [7.231, 7.708, 12.062], [10.476, 7.816, 19.691], [8.112, 0.782, 21.851], [6.853, 0.778, 23.434], [4.622, 2.645, 20.207], [0.184, 0.958, 19.551], [8.143, 9.528, 23.801], [9.565, 4.306, 19.384], [4.025, 0.643, 17.915], [5.2, 0.82, 19.544], [2.86, 4.265, 21.872], [0.453, 9.525, 23.877], [4.269, 9.524, 22.342], [6.909, 10.423, 19.268], [1.605, 0.774, 23.452], [1.075, 4.855, 19.136], [0.14, 7.778, 22.055], [2.672, 3.873, 19.732], [5.704, 9.528, 23.863], [8.144, 6.031, 23.803], [7.489, 0.487, 16.266], [8.114, 7.775, 21.848], [9.977, 9.648, 20.25], [9.492, 6.154, 20.198], [5.382, 0.778, 22.049], [8.073, 2.483, 17.216], [5.53, 4.27, 18.697], [4.25, 4.928, 14.391], [1.542, 2.772, 13.711], [1.233, 10.46, 18.101], [3.362, 8.585, 16.734], [0.823, 0.63, 15.971], [0.124, 6.981, 16.764], [5.674, 9.796, 14.595], [4.701, 9.441, 10.836], [1.518, 0.825, 11.656], [5.486, 3.714, 11.873], [7.717, 0.95, 13.719], [3.956, 1.438, 13.162], [5.637, 1.907, 15.061], [9.465, 5.116, 15.176], [8.943, 3.041, 12.562], [1.711, 6.199, 14.822], [1.223, 4.149, 16.482], [2.888, 6.197, 17.62]]}, "structure_after_r2SCAN": {"cell_angstrom": [10.5, 10.5, 29.0], "elements": "O O O O O Si Si O Si Si Si O Si Si O O O Si O Si Si O O Si Si Si O O O O O Si O O O O O O O O Si O O O Si O O O O O O O O Si O O O Si Si O Si Si Si O Si O Si O O O O O Hf O O O Hf O Hf O O O O O O O Hf O O O Hf Hf O O O O Hf O O O O O O Hf Hf O Hf O Hf O O Hf O O Hf Hf O O Hf O Hf O Hf O Hf O Hf O O Hf O Hf O O Hf O O O O O O O Hf Hf Ag Ag O O Ag Ag O Ag Ag Ag O Ag O Ag O Ag Ag Ag", "tags": "101011000000111100101101001100010011001110100001010111001011010010110110211222221212112212212221212111111112222111222112211211122212121221211211111111111111111111", "positions_angstrom": [[9.141, 7.823, 10.052], [6.463, 9.793, 5.12], [6.37, 5.408, 12.838], [7.145, 3.904, 5.501], [8.977, 5.868, 12.524], [9.341, 0.84, 8.881], [5.062, 9.721, 5.958], [4.737, 3.018, 6.044], [2.286, 0.317, 6.038], [1.471, 7.931, 7.307], [6.609, 5.971, 8.393], [3.157, 4.156, 7.774], [2.173, 5.236, 11.651], [9.539, 4.588, 11.72], [1.101, 8.121, 8.911], [3.122, 4.236, 12.416], [5.326, 6.929, 8.019], [5.747, 4.28, 6.236], [2.257, 6.727, 12.283], [3.699, 2.698, 7.234], [0.043, 8.662, 10.016], [4.797, 1.946, 11.045], [3.79, 0.089, 5.402], [8.926, 2.244, 13.661], [8.681, 3.822, 6.069], [6.807, 9.943, 8.387], [10.071, 10.187, 9.737], [3.197, 9.216, 12.533], [4.597, 8.189, 5.848], [6.177, 4.528, 7.787], [0.676, 4.201, 8.413], [3.713, 1.717, 9.874], [8.748, 3.639, 7.689], [8.982, 10.395, 5.181], [0.64, 4.681, 11.836], [6.907, 6.304, 9.94], [1.889, 9.407, 6.749], [8.011, 6.479, 7.673], [9.789, 2.214, 9.595], [7.699, 0.722, 8.875], [2.168, 4.17, 9.046], [4.516, 2.015, 8.453], [10.36, 1.475, 13.754], [9.978, 0.842, 7.397], [9.97, 1.032, 5.781], [5.452, 10.163, 7.497], [8.366, 7.775, 5.358], [2.448, 2.812, 9.874], [2.732, 6.909, 7.054], [0.729, 8.69, 11.5], [0.962, 0.732, 5.174], [1.596, 8.396, 14.18], [2.968, 0.303, 10.005], [1.89, 8.267, 12.573], [9.45, 2.54, 5.422], [2.49, 1.681, 6.911], [7.73, 6.962, 14.519], [7.912, 9.303, 5.699], [7.563, 7.732, 10.419], [6.681, 8.948, 9.694], [9.066, 6.73, 6.413], [7.517, 6.468, 12.973], [4.341, 6.862, 6.709], [4.889, 5.607, 5.804], [6.604, 0.912, 14.644], [9.337, 5.275, 5.731], [9.732, 3.701, 8.955], [4.637, 7.567, 14.56], [0.046, 7.358, 6.743], [2.413, 5.417, 10.04], [9.168, 4.648, 10.136], [7.828, 9.237, 7.333], [9.481, 9.985, 21.882], [9.607, 2.979, 19.794], [6.781, 8.817, 16.922], [0.094, 1.235, 21.603], [6.812, 8.235, 22.973], [5.661, 2.985, 23.412], [4.222, 2.983, 21.893], [2.853, 9.977, 23.355], [4.222, 10.117, 19.687], [0.409, 6.486, 23.418], [9.706, 4.231, 17.058], [5.662, 6.488, 23.412], [5.987, 2.786, 17.412], [3.743, 4.086, 17.573], [6.813, 4.736, 22.978], [2.852, 6.48, 23.366], [9.578, 8.59, 17.478], [0.094, 4.734, 21.606], [9.478, 2.986, 21.885], [8.103, 10.1, 17.587], [2.816, 1.234, 21.407], [5.342, 4.733, 21.596], [2.853, 2.976, 23.371], [5.796, 5.874, 16.853], [9.48, 6.486, 21.881], [3.268, 0.901, 15.001], [0.409, 2.983, 23.422], [8.565, 3.157, 14.967], [1.862, 8.252, 18.728], [9.307, 1.454, 17.658], [1.74, 2.63, 19.24], [3.792, 9.455, 14.553], [4.182, 2.492, 16.176], [4.26, 5.855, 19.469], [6.176, 7.409, 15.751], [5.343, 8.232, 21.587], [4.224, 6.481, 21.892], [2.819, 8.221, 21.407], [8.1, 2.989, 23.35], [2.956, 9.844, 18.121], [2.922, 3.806, 15.185], [7.643, 4.384, 18.39], [1.561, 8.231, 22.992], [1.56, 4.73, 22.998], [8.069, 4.735, 21.393], [7.317, 7.795, 12.009], [10.51, 8.235, 19.23], [8.069, 1.239, 21.393], [6.81, 1.236, 22.976], [4.618, 3.106, 19.78], [0.218, 1.391, 19.231], [8.1, 9.986, 23.343], [9.574, 4.785, 19.028], [4.037, 1.079, 17.609], [5.274, 1.265, 19.218], [2.817, 4.723, 21.414], [0.41, 9.983, 23.419], [4.226, 9.982, 21.884], [6.996, 10.935, 18.909], [1.562, 1.231, 22.994], [1.061, 5.344, 18.679], [0.097, 8.236, 21.598], [2.651, 4.368, 19.311], [5.662, 9.985, 23.406], [8.101, 6.489, 23.345], [7.499, 0.834, 16.03], [8.071, 8.233, 21.39], [9.815, 10.041, 19.714], [9.445, 6.635, 19.741], [5.34, 1.235, 21.591], [8.057, 2.848, 16.908], [5.576, 4.672, 18.448], [4.592, 5.001, 14.087], [1.523, 2.912, 13.557], [1.276, 10.838, 17.812], [3.47, 8.908, 16.476], [0.744, 0.889, 15.723], [0.295, 8.366, 15.813], [5.719, 10.084, 14.395], [4.608, 9.474, 10.72], [1.404, 0.86, 11.628], [5.768, 3.713, 11.704], [7.703, 1.172, 13.458], [3.907, 1.658, 12.983], [5.66, 2.232, 14.803], [9.447, 5.67, 15.334], [8.982, 3.223, 12.351], [2.218, 6.149, 14.882], [1.127, 3.997, 16.24], [3.119, 6.675, 17.473]]}, "run_times": ["melt and quench of 2 cells with the learned potential PET-MAD, 64 runs (162 atoms): 2,714 to 6,648 s each on 4 vCPUs (AMD EPYC, Intel Xeon).", "r²SCAN relaxation, 126 runs (162 atoms): 126 to 1,139 s each on 16 vCPUs (AMD EPYC, Intel Xeon).", "HSE06 single point, 3 runs (162 atoms): 479 to 527 s each on 16 vCPUs (AMD EPYC)."]}